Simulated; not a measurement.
{"formula": "LiTlMnCl4", "space_group": "P2_1/m", "property": "refractive index and optical absorption", "method": {"name": "r²SCAN+U+rVV10 by independent particles, moved to HSE06's gap, without excitons, local fields, phonons or spin–orbit coupling", "program": "dft", "known_error": "We have no test on magnets, and in our tests on 54 other crystals with direct gaps over 1.2 eV, it missed the refractive index measured below the gap by 3% on average."}, "notes": ["In a magnet one shift for all transitions is crude, and those within an ion's own shell, which colour many such crystals, are missing. If p, d or f levels of Tl form a band edge, spin–orbit coupling mixes them, which can brighten a weak or forbidden transition, though not one that parity forbids, and can shrink the spread between polarisations.", "Spin–orbit coupling, which is left out, narrows the band gap by an estimated 0.29 eV, and may move the onsets by as much.", "The onsets share the error of HSE06's gap. In our tests on 44 magnetic insulators of 3d metals, HSE06 missed the measured gap, mostly an edge of absorption, by 0.7 eV on average, and was usually too wide.", "Coordinates of k are in the reciprocal axes of the conventional cell.", "The remaining notes are on the crystal's structure and ground state.", "In our tests on five chlorides and bromides, the gap in r²SCAN with a U was up to 1.5 eV too narrow.", "With spin–orbit coupling a gap in r²SCAN+U+rVV10 is usually too narrow, so it needn't be nearer the real one than the gap without.", "r²SCAN+U+rVV10 can choose the wrong magnetic order, or give one to a crystal that really has none."], "caution": "The crystal's structure or ground state is in some doubt; see the notes after the results.", "values": {"refractive_index_at_long_wavelengths": 1.88, "electronic_permittivity": 3.54, "refractive_index_at_589_nm": 1.92, "refractive_index_at_589_nm_by_polarisation": {"along b": 1.9, "at 9° from a": 1.9, "nearly perpendicular to the ab plane": 1.97}, "birefringence_at_long_wavelengths": 0.063, "birefringence_at_589_nm": 0.069, "abbe_number": 30, "onset_of_direct_absorption_at_1_per_μm_eV": 5.13, "onset_above_band_gap_eV": 0.13, "onset_of_direct_absorption_at_10_per_μm_eV": 5.51, "direct_absorption_at_589_nm_per_μm": 0, "efficiency_of_an_ideal_solar_cell_0.5_μm_thick_by_direct_absorption_percent": 0.0}, "structure": {"cell": {"a": 6.271, "b": 6.698, "c": 7.983, "beta": 98.38}, "sites": [["Li", "2e", 0.1422, 0.25, 0.317], ["Tl", "2e", 0.3046, 0.25, 0.9257], ["Mn", "2e", 0.6691, 0.25, 0.4428], ["Cl", "2e", 0.0434, 0.25, 0.5795], ["Cl", "2e", 0.8155, 0.25, 0.1495], ["Cl", "4f", 0.4001, -0.0032, 0.3014]], "relaxed_in": "r²SCAN+U+rVV10 (U = 1.7 eV on Mn)", "starting_structure": "a calculated one from the Alexandria database"}, "ground_state": {"method": "r²SCAN+U+rVV10", "program": "dft", "energy_above_hull_meV_per_atom": 84, "magnetic_order": "antiferromagnetic"}, "notes_on_the_results": {"notes": ["Every transition is moved up by 0.70 eV, which makes the least direct gap 5.09 eV, as in HSE06. The band gap in HSE06 is 5.00 eV, and without phonons nothing is absorbed between the two.", "The transition across r²SCAN+U+rVV10's least direct gap, at a point near k = (0.5, 0.42, −0.5), is weak: its Kane energy 2|p|²/m is 0.22 eV, as a mean over polarisations. The first transition at that point whose mean Kane energy is 1 eV or more lies 0.93 eV higher.", "Some polarisation reaches 1 per μm at 5.09 eV, and at 5.20 eV all of them do, a spread of 0.11 eV. The first polarisation lies at 23° from c and the last at 28° from a, 87° apart.", "Up to 12 eV, the mean ε₂, smoothed by 0.1 eV, has peaks of 6.0 at 7.1 eV and 3.7 at 10.4 eV.", "The remaining notes are on the crystal's structure and ground state.", "The crystal's relaxation moved far from the starting structure."]}, "run_times": {"this_property": ["HSE06 single point with band energies (14 atoms, 3×3×3 k-mesh, bands at 9 k-points, spin-polarised): 44 s on 16 vCPUs (Intel Xeon).", "r²SCAN+U+rVV10 single point with independent-particle optics (14 atoms, 120 k-points, 60-point k-mesh for the optics, 131 bands, k·p interpolation between the k-points, spin-polarised): 2.0 min on 16 vCPUs (Intel Xeon).", "r²SCAN+U+rVV10 single point with independent-particle optics (14 atoms, 120 k-points, 1 k-point for the optics, 42 empty bands, spin-polarised): 2.0 min on 16 vCPUs (Intel Xeon).", "Together these used 76 vCPU-minutes."]}}